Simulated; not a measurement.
{"formula": "MgCo(OH)2Cl2", "space_group": "P3m1", "property": "relaxed structure and formation energy", "method": {"name": "r²SCAN+U+rVV10 (U = 2.3 eV on Co)", "program": "dft", "known_error": "On oxides and halides with a U in our tests, it missed measured formation enthalpies by 0.03 eV per atom and volumes by 2% on average. Its competing phases and elements may have used any of our builds. Put on one zero, their energies agreed within 0.13 meV per atom in nine of ten, but about one magnetic run in fifty ended in another state."}, "notes": ["A learned potential took the relaxation's first steps, and DFT finished it. No distortion of lower symmetry was looked for, except any that an order of spins or orbitals brings, so the crystal may be unstable against one.", "The hull is built from a list of measured and predicted phases of these elements, in the same method. Most of those were relaxed by a learned potential and then loosely by DFT, which in a few left the potential's cell as it was.", "The energies of the metals with a U, and of O₂, F₂ and Cl₂, each have a shift that is fitted to measured formation enthalpies.", "The formation energy leaves out zero-point energy, which matters with so much hydrogen.", "A label such as O1 counts that element's sites, in the structure's order.", "Our list of phases has no other structure of this formula, so none was compared.", "In our tests on oxides, the gap in r²SCAN with a U missed measured ones by 0.5 eV on average, and was about as often too wide as too narrow.", "r²SCAN+U+rVV10 can choose the wrong magnetic order, or give one to a crystal that really has none."], "caution": "Some of these results are doubtful; see the notes after them.", "values": {"formation_energy_eV_per_atom": -1.593, "energy_above_hull_meV_per_atom": 30, "band_gap_eV": 3.46, "gap_is_direct": false, "least_direct_gap_eV": 3.78, "density_g_per_cm3": 3.13, "volume_Å3_per_atom": 12.46, "magnetic_order": "ferromagnetic", "kind_of_order_is_decided_in_this_method": false, "net_moment_μB_per_formula_unit": 3.0, "dimensions_of_bonding": 2, "is_polar": true, "nearest_neighbours_Å": {"O–H": 0.97, "Co–O": 2.09, "Mg–O": 2.09, "Co–Cl": 2.51, "Mg–Cl": 2.54}, "neighbours": {"Mg": "3 O at 2.09 Å and 3 Cl at 2.54 Å [MgO₃Cl₃ octahedron, angles 83 to 107°]", "Co": "3 O at 2.09 Å and 3 Cl at 2.51 Å [CoO₃Cl₃ octahedron, angles 83 to 107°]", "O1": "1 H at 0.97 Å and 3 Mg at 2.09 Å", "O2": "1 H at 0.97 Å and 3 Co at 2.09 Å", "H1 and H2": "1 O at 0.97 Å, facing 3 Cl at 2.59 to 2.61 Å (O–H···Cl 132°)", "Cl1": "3 Co at 2.51 Å", "Cl2": "3 Mg at 2.54 Å"}, "shortest_distances_of_other_pairs_Å": {"Mg–Mg": 3.36, "Co–Co": 3.36}, "lowest_mixture_of_other_formulas": [{"formula": "Mg2(OH)3Cl", "space_group": "Pnma", "share_of_atoms": 0.562, "formation_energy_eV_per_atom": -2.009, "structure_is_by_analogy": true}, {"formula": "Co(OH)Cl", "space_group": "P2_1/c", "share_of_atoms": 0.25, "formation_energy_eV_per_atom": -1.173, "structure_is_by_analogy": true}, {"formula": "CoCl2", "space_group": "R-3m", "share_of_atoms": 0.188, "formation_energy_eV_per_atom": -1.06, "structure_is_from": "the Materials Project"}], "energy_above_that_mixture_meV_per_atom": 30}, "structure": {"cell": {"a": 3.365, "c": 10.165}, "sites": [["Mg", "1a", 0, 0, 0], ["Co", "1b", "1/3", "2/3", 0.4989], ["O", "1c", "2/3", "1/3", 0.0754], ["O", "1c", "2/3", "1/3", 0.574], ["H", "1c", "2/3", "1/3", 0.1707], ["H", "1c", "2/3", "1/3", 0.6694], ["Cl", "1a", 0, 0, 0.3428], ["Cl", "1b", "1/3", "2/3", 0.8386]], "relaxed_in": "r²SCAN+U+rVV10 (U = 2.3 eV on Co)", "before_relaxation": {"source": "a calculated one from the Open Quantum Materials Database", "space_group": "P3m1", "cell": {"a": 3.365, "c": 10.257}, "sites": [["Mg", "1a", 0, 0, 0], ["Co", "1b", "1/3", "2/3", 0.4983], ["O", "1c", "2/3", "1/3", 0.075], ["O", "1c", "2/3", "1/3", 0.5743], ["H", "1c", "2/3", "1/3", 0.1703], ["H", "1c", "2/3", "1/3", 0.6699], ["Cl", "1a", 0, 0, 0.344], ["Cl", "1b", "1/3", "2/3", 0.8411]]}}, "notes_on_the_results": {"notes": ["Through its 3 O and 3 Cl, Mg shares edges with 6 Mg. Through its 3 O and 3 Cl, Co shares edges with 6 Co.", "The strongest bonds, judged by their lengths, form layers, and the shortest contact between those is H–Cl at 2.59 Å. Between atoms other than H it is O–Cl at 3.32 Å.", "The formation energy is relative to hcp Mg, Co's fitted energy, O₂'s fitted energy, H₂ molecules and Cl₂'s fitted energy.", "The magnetic order is undecided, since the lowest states are too close to rank with confidence.", "Occupations of the d shells' natural orbitals, out of 1 for each spin, with U = 2.3 eV on Co: Co, majority 1.00 × 5 and minority 0.99 × 2, 0.12 × 2, 0.03.", "The electrons with a U may settle in several states, and this is the lowest that a search found in this cell.", "The band gap runs from the top of the valence bands at A in the majority spin to the bottom of the conduction bands at A in the other. The least direct gap within one spin lies at L."]}, "run_times": {"relaxation_and_ground_state": ["The learned potential PET-OMat, first guess at the structure, which DFT may not use (8 atoms): 8 s on 4 vCPUs (Intel Xeon).", "r²SCAN+U+rVV10 single point, 9 runs: from 6 s (8 atoms, 144 k-points, light settings) to 18 s (8 atoms, 144 k-points, spin-polarised) on 4 vCPUs, summing to 97 s.", "r²SCAN+U+rVV10 single point, 5 runs (spin-polarised, light settings): from 8 s (16 atoms, 96 k-points) to 24 s (32 atoms, 36 k-points) on 16 vCPUs (Intel Xeon), summing to 77 s.", "r²SCAN+U+rVV10 search for the lowest filling of the orbitals, 2 runs (8 atoms, 36 k-points, spin-polarised, light settings): 12 to 22 s each on 4 vCPUs (Intel Xeon).", "r²SCAN+U+rVV10 relaxation, 3 runs (spin-polarised): from 12 s (8 atoms, 484 k-points, 2 steps) to 19 s (8 atoms, 144 k-points, 8 steps) on 16 vCPUs (Intel Xeon), summing to 47 s.", "r²SCAN+U+rVV10 single point (8 atoms, 144 k-points, spin-polarised): 44 s on 4 vCPUs (Intel Xeon).", "r²SCAN+U+rVV10 single point with band energies (8 atoms, 484 k-points, bands at 70 k-points, spin-polarised): 15 s on 16 vCPUs (Intel Xeon).", "r²SCAN+U+rVV10 single point with band energies (8 atoms, 484 k-points, bands at 11 k-points, spin-polarised): 30 s on 4 vCPUs (Intel Xeon).", "Together these used 51 vCPU-minutes."]}}